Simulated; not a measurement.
{"formula": "Fr2UF7", "space_group": "C2/c", "property": "band gap", "method": {"name": "HSE06, without phonons or spin–orbit coupling", "program": "dft", "known_error": "We have no test on such magnets, and in our tests on four magnetic dioxides of actinides HSE06 missed the measured gap by 0.3 eV on average."}, "notes": ["Spin–orbit coupling, which is left out, splits a partly filled f shell, and may change this gap markedly.", "Coordinates of k are in the reciprocal axes of the conventional cell.", "The remaining notes are on the crystal's structure and ground state.", "Nearly all the compounds of Fr from which the hull is built are copies of like elements' compounds, so a missing competing phase is likelier than usual.", "The ground state's moments on uranium are the spins alone, without the orbital moments that spin–orbit coupling brings. The real moments on uranium, and their order, may be quite different, or they may vanish.", "r²SCAN+U can choose the wrong magnetic order, or give one to a crystal that really has none."], "caution": "The crystal's structure or ground state is in some doubt; see the notes after the results.", "structure": {"cell": {"a": 14.512, "b": 7.438, "c": 8.355, "beta": 121.53}, "sites": [["Fr", "8f", 0.17, 0.0123, 0.1286], ["U", "4e", 0, 0.4612, 0.25], ["F", "4e", 0, 0.1605, 0.25], ["F", "8f", 0.0668, 0.3814, 0.0774], ["F", "8f", 0.1059, 0.3143, 0.7988], ["F", "8f", 0.1576, 0.3697, 0.465]], "relaxed_in": "r²SCAN+U (U = 1 eV on uranium)", "starting_structure": "a guess, made by putting other elements into another crystal's structure, with its cell estimated from like compounds, by learned potentials and a fit to DFT's volumes"}, "values": {"band_gap_eV": 3.49, "gap_type": "direct", "valence_top_at": "zone-boundary point k = (1, 0, 0)", "conduction_bottom_at": "zone-boundary point k = (1, 0, 0)", "least_direct_gap_eV": 3.49, "band_gap_with_spin_orbit_eV": null, "sizes_of_the_largest_moments_within_atomic_spheres_μB": {"U": 0.87}}, "ground_state": {"method": "r²SCAN+U", "program": "dft", "energy_above_hull_meV_per_atom": 0, "band_gap_eV": 1.79, "band_gap_with_spin_orbit_eV": 1.57, "magnetic_order": "antiferromagnetic", "kind_of_order_is_decided_in_this_method": false}, "notes_on_the_results": {"notes": ["The conduction bands are as low at the zone-boundary point k = (1, 0, −0.5), to within 0.01 eV.", "HSE06 with spin–orbit coupling isn't set up here for magnets. The change that the coupling makes in r²SCAN+U would leave a gap of 3.27 eV, but what it does to this partly filled shell there needn't hold in HSE06.", "The remaining notes are on the crystal's structure and ground state.", "The magnetic order is undecided, since the lowest states are too close to rank with confidence."]}, "run_times": {"this_property": ["HSE06 single point with band energies, 2 runs (20 atoms, 12 k-points, bands at 6 k-points, spin-polarised): 11 to 13 min each on 32 vCPUs (Intel Xeon).", "PBEsol+U single point, 2 runs (20 atoms, 8 k-points, spin-polarised): 38 to 63 s each on 4 vCPUs (Intel Xeon).", "PBEsol+U search for the lowest filling of the orbitals (20 atoms, 8 k-points, spin-polarised, light settings): 2.0 min on 4 vCPUs (Intel Xeon).", "Together these used 13 vCPU-hours."]}}